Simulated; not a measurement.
{"material": "amorphous Ta₇₄Sr₂₁Hf₅ oxide", "family": "amorphous high-κ oxides", "design": {"base": "Ta", "second": "Hf", "second_percent": 5, "third": "Sr", "third_percent": 21, "fourth": null, "fourth_percent": 0, "nitrogen": 0}, "nominal_atomic_percent": {"Hf": 1.58, "O": 68.35, "Sr": 6.65, "Ta": 23.42}, "method": "One cell of this glass, which learned potentials quenched from the melt and DFT then relaxed. One cell's values scatter about the glass's. Springs kept the hot anions from pairing. So fast a quench leaves more disorder than a real glass has, and the composition may really crystallise or unmix. VASP then calculated the cells in r²SCAN+rVV10 at one k-point, without spin. A cell counts as relaxed if no force is over 0.15 eV/Å. A learned potential proposes how the ions follow a strain or a field, and directions in which it slides are pinned. That can leave one cell's modulus a fifth too high. The moduli are Voigt's averages, an upper bound. Neighbours are counted within 1.32 times the cation's usual distance to its three nearest anions, and their means are over the cations. The mean bond length averages each kind of bond's median. The formation energy is from the elements' crystals and molecules, whose runs had their own cutoff and k-meshes, with no correction. The electrons' responses are plain r²SCAN's. The spectrum is of independent electrons on a finer mesh, with the empty bands raised by HSE06's shift. Tauc's line is fitted where α is 30,000 to 200,000 per cm, and no gap is given where it ends well below the cells' lowest transitions. The index is at 633 nm, from ε∞ in a finite field, with that spectrum's dispersion.", "check_against_measurements": {"summary": "Against measurements on dense films and bulk glasses of oxides and oxynitrides, this method's mean error, and its root-mean-square error in a change, were: density 1% low and 5% (45 cases); Young's modulus 18% low and 21% (29 cases); index 1% high and 3% (34 cases); dielectric constant κ 3% low and 37% (76 cases); Tauc gap 13% low and 23% (31 cases, and 1 with no value). Over amorphous materials of all sorts, they were 1% high and 2% for 50 bond lengths, and 1% high and 13% for 53 coordination numbers. No formation energy or thermal conductivity was compared.", "properties": {"density": {"bar": "met", "least_change_taken_as_resolved": "12%"}, "Young's modulus": {"bar": "missed, with an error in a change of 21% (23% among films), against a bar of 11% and 64% for predicting no change", "least_change_taken_as_resolved": "26%"}, "refractive index": {"bar": "missed, with an error in a change of 4.1% among films, against a bar of 3.5% and 19% for predicting no change", "least_change_taken_as_resolved": "7%"}, "dielectric constant κ": {"bar": "missed, with an error in a change of 37% (45% among films), against a bar of 15% and 90% for predicting no change", "least_change_taken_as_resolved": "57%"}, "Tauc gap": {"bar": "missed, with an error in a change of 23%, against a bar of 9% and 39% for predicting no change", "least_change_taken_as_resolved": "26%"}, "mean bond length": {"bar": "missed, with an error in a change of 2.7% among films, against a bar of 2% and 22% for predicting no change", "least_change_taken_as_resolved": "4%"}, "mean coordination number": {"bar": "missed, with an error in a change of 13% (15% among films), against a bar of 10% and 69% for predicting no change", "least_change_taken_as_resolved": "17%"}}}, "atoms_in_the_cell": {"Hf": 2, "O": 71, "Sr": 7, "Ta": 24}, "density_g_per_cm3": 7.491, "youngs_modulus_gpa": 89.827, "mean_coordination": 6.303, "mean_bond_length_angstrom": 2.147, "formation_energy_ev_per_atom": -3.188, "bulk_modulus_gpa": 75.091, "shear_modulus_gpa": 34.532, "failures": [], "structure_from_the_learned_potential": {"cubic_cell_side_angstrom": 11.362, "positions_angstrom": {"Hf": [[7.199, 2.379, 8.274], [11.018, 5.072, 2.129]], "O": [[11.004, 8.478, 6.776], [8.468, 8.645, 6.76], [3.662, 8.453, 10.461], [2.944, 9.305, 4.045], [0.236, 8.591, 4.224], [9.886, 1.083, 10.85], [3.826, 6.89, 4.019], [2.452, 8.152, 8.139], [6.469, 7.778, 5.161], [9.913, 6.822, 2.504], [1.361, 5.878, 3.111], [5.26, 1.117, 0.74], [10.799, 8.588, 10.496], [1.529, 4.682, 6.408], [7.716, 4.607, 4.299], [5.261, 3.565, 8.249], [5.899, 7.463, 0.226], [3.975, 5.574, 6.402], [1.029, 3.622, 1.681], [6.526, 6.329, 7.385], [8.25, 10.3, 10.655], [0.889, 5.883, 8.472], [5.928, 9.977, 0.083], [0.056, 2.331, 6.836], [2.337, 1.167, 1.598], [6.269, 1.691, 6.488], [5.416, 8.714, 2.681], [6.614, 1.005, 9.606], [6.802, 10.419, 7.16], [10.178, 0.769, 3.347], [1.912, 7.227, 5.598], [3.566, 10.848, 9.721], [5.411, 3.82, 5.179], [7.853, 7.833, 9.101], [1.011, 2.676, 4.187], [9.642, 10.659, 5.654], [4.696, 8.497, 6.722], [9.151, 2.668, 5.142], [4.063, 3.413, 2.135], [3.563, 5.675, 8.904], [0.791, 0.167, 5.031], [8.778, 9.249, 3.723], [9.959, 10.359, 8.682], [11.245, 6.309, 0.43], [6.396, 2.522, 3.073], [8.51, 7.926, 0.583], [0.904, 11.043, 10.868], [5.1, 3.644, 10.916], [2.635, 4.553, 11.124], [3.999, 1.244, 5.144], [10.163, 4.751, 7.135], [10.533, 4.603, 4.041], [2.91, 2.046, 10.673], [7.68, 11.306, 1.817], [5.347, 10.371, 4.768], [8.237, 3.517, 9.542], [9.328, 6.696, 5.259], [7.489, 0.732, 4.508], [3.388, 10.278, 1.097], [5.735, 8.805, 8.96], [7.58, 2.3, 0.449], [0.863, 8.397, 1.878], [10.955, 3.482, 9.633], [9.774, 3.952, 0.945], [3.761, 10.774, 7.32], [8.662, 1.187, 7.64], [10.242, 10.021, 1.157], [6.717, 4.905, 1.538], [2.216, 3.309, 8.55], [3.158, 7.518, 1.667], [7.477, 3.901, 6.72]], "Sr": [[1.907, 6.83, 10.607], [1.648, 9.704, 6.204], [7.465, 6.849, 2.822], [0.824, 10.763, 2.658], [4.515, 0.41, 2.913], [10.042, 7.075, 8.446], [2.96, 4.198, 4.405]], "Ta": [[3.925, 9.24, 8.66], [0.445, 3.852, 7.879], [4.457, 8.586, 0.891], [2.312, 6.286, 7.146], [4.804, 8.434, 4.489], [5.635, 4.751, 6.809], [5.05, 0.201, 6.172], [1.959, 7.608, 3.431], [8.603, 11.118, 3.406], [10.291, 10.499, 10.641], [6.829, 0.421, 0.036], [10.506, 7.958, 1.088], [7.237, 8.55, 10.716], [2.608, 3.039, 1.027], [8.735, 10.729, 7.279], [9.312, 4.727, 5.38], [2.666, 0.186, 11.18], [9.521, 2.946, 10.778], [6.054, 3.304, 1.221], [7.117, 2.736, 4.813], [11.149, 1.692, 4.986], [9.99, 8.479, 5.242], [3.67, 3.96, 9.598], [6.638, 8.219, 7.217]]}}, "structure_relaxed_by_dft": {"cubic_cell_side_angstrom": 11.265, "positions_angstrom": {"Hf": [[7.153, 2.395, 8.224], [10.897, 4.993, 2.165]], "O": [[10.916, 8.437, 6.706], [8.409, 8.619, 6.663], [3.615, 8.376, 10.366], [2.943, 9.212, 4.001], [0.245, 8.558, 4.143], [9.823, 1.074, 10.783], [3.804, 6.78, 3.967], [2.365, 8.115, 8.074], [6.413, 7.659, 5.172], [9.838, 6.764, 2.564], [1.344, 5.779, 3.094], [5.123, 1.07, 0.644], [10.732, 8.503, 10.419], [1.474, 4.676, 6.33], [7.643, 4.57, 4.237], [5.218, 3.53, 8.186], [5.835, 7.334, 0.178], [3.939, 5.558, 6.326], [0.925, 3.533, 1.582], [6.48, 6.272, 7.412], [8.178, 10.22, 10.557], [0.872, 5.814, 8.43], [5.87, 9.85, 0.104], [0.043, 2.326, 6.732], [2.389, 1.169, 1.603], [6.238, 1.714, 6.444], [5.401, 8.594, 2.665], [6.541, 0.98, 9.475], [6.751, 10.364, 7.121], [10.075, 0.807, 3.255], [1.89, 7.2, 5.525], [3.632, 10.782, 9.647], [5.374, 3.804, 5.129], [7.825, 7.8, 8.979], [1.089, 2.638, 4.066], [9.562, 10.607, 5.534], [4.643, 8.411, 6.719], [9.031, 2.608, 5.102], [4.038, 3.46, 2.108], [3.531, 5.664, 8.8], [0.775, 0.174, 4.948], [8.659, 9.134, 3.678], [9.917, 10.311, 8.602], [11.099, 6.208, 0.454], [6.32, 2.462, 3.014], [8.427, 7.825, 0.591], [0.937, 10.931, 10.789], [5.054, 3.626, 10.812], [2.603, 4.566, 11.025], [4.008, 1.254, 5.064], [10.036, 4.713, 7.145], [10.459, 4.466, 4.074], [2.849, 2.066, 10.561], [7.528, 11.196, 1.82], [5.318, 10.238, 4.759], [8.152, 3.548, 9.499], [9.252, 6.62, 5.242], [7.369, 0.682, 4.478], [3.363, 10.148, 1.125], [5.704, 8.742, 8.927], [7.494, 2.242, 0.439], [0.882, 8.31, 1.829], [10.875, 3.451, 9.598], [9.588, 3.923, 1.011], [3.712, 10.711, 7.251], [8.628, 1.228, 7.572], [10.128, 9.935, 1.177], [6.69, 4.879, 1.518], [2.214, 3.258, 8.421], [3.133, 7.373, 1.641], [7.44, 3.905, 6.651]], "Sr": [[1.825, 6.822, 10.533], [1.635, 9.66, 6.144], [7.394, 6.781, 2.836], [0.861, 10.685, 2.602], [4.568, 0.352, 2.876], [9.997, 7.028, 8.388], [2.989, 4.142, 4.385]], "Ta": [[3.885, 9.164, 8.583], [0.429, 3.821, 7.826], [4.426, 8.466, 0.885], [2.282, 6.255, 7.085], [4.762, 8.329, 4.467], [5.584, 4.736, 6.765], [5.035, 0.206, 6.129], [1.951, 7.516, 3.388], [8.527, 11.009, 3.369], [10.243, 10.422, 10.556], [6.751, 0.402, 0.008], [10.394, 7.874, 1.107], [7.161, 8.468, 10.61], [2.57, 3.047, 1.011], [8.691, 10.675, 7.194], [9.198, 4.672, 5.386], [2.717, 0.199, 11.105], [9.424, 2.935, 10.732], [5.981, 3.298, 1.215], [7.04, 2.696, 4.764], [11.073, 1.719, 4.873], [9.912, 8.407, 5.158], [3.622, 3.944, 9.507], [6.617, 8.155, 7.193]]}}, "run_times": ["melt and quench on the learned potential PET-MAD-S 1.6 (with VASP's single points, to correct its pressure), 6 runs (101 to 104 atoms): 3,746 to 6,413 s each on 4 vCPUs (Intel Xeon).", "r²SCAN+rVV10 relaxation in VASP, 6 runs (101 to 104 atoms): 363 to 1,929 s each on 16 vCPUs (AMD EPYC, Intel Xeon).", "r²SCAN response to a field in VASP, 4 runs (101 to 104 atoms): 1,835 to 4,400 s each on 16 vCPUs (AMD EPYC, Intel Xeon).", "r²SCAN+rVV10 force constants in VASP, 4 runs (101 to 104 atoms): 567 to 1,448 s each on 16 vCPUs (AMD EPYC, Intel Xeon).", "r²SCAN+rVV10 elastic constants in VASP, 6 runs (101 to 104 atoms): 728 to 1,505 s each on 16 vCPUs (AMD EPYC, Intel Xeon).", "HSE06 levels in VASP, 4 runs (101 to 104 atoms): 169 to 978 s each on 16 vCPUs (AMD EPYC, Intel Xeon).", "r²SCAN optical spectrum in VASP, 4 runs (101 to 104 atoms): 706 to 938 s each on 16 vCPUs (AMD EPYC, Intel Xeon).", "r²SCAN response to a field in VASP (again, by damped steps, as the Born charges had missed their sum rule) (102 atoms): 3,785 s on 16 vCPUs (AMD EPYC)."]}